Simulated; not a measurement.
{"material": "amorphous SiO₂/largely crystalline HfO₂ with an oxide layer of 75% Al and 25% Sc", "family": "dipole layers between amorphous silica and largely crystalline hafnia", "design": {"dopant": "Sc", "codopant": "Al", "share": 75}, "added_cations_1e14_per_cm2": {"Al": 5.44, "Sc": 1.81}, "method": "Learned potentials made this structure. NEP89 quenched the two films, and PET-MAD relaxed them, and then, with every mass set to 25 u, melted the middle of the stack at 5000 K, held it at 3200 K for 4.5 ps, cooled it to 1400 K in 9 ps and then to 100 K, and relaxed it. r²SCAN at 500 eV (PAW, Γ point, dipole correction) then relaxed it for up to 12 steps, towards 0.12 eV/Å. Atoms tagged 0 stayed where the potentials put them, and those tagged 2 moved as one body. The undoped stacks' and crystalline oxides' values were calculated beforehand in the DFT code, with the same PAW files. A threshold shift is the vacuum step of a blank, which is the same stack with a layer of HfO₂, less this stack's.", "check_against_measurements": "This method missed its check: for six elements, differences between mean shifts were 0.32 V off, where 0.25 was allowed and predicting no change gives 0.44. That supports a large change's direction, and not its size. The other quantities are unchecked. Measured with Al alone, in other stacks: +40 mV for each 10¹⁴/cm² (Suarez-Segovia et al., IEEE Electron Device Letters), and +0.12 V for 0.56 nm of its oxide (Zheng et al., IEEE Transactions on Electron Devices, 2022). Measured with Sc alone, in other stacks: −0.05 V for a whole film of its oxide, with fixed charge taken out (Adachi et al., ECS Transactions 11(4), 157, 2007).", "limits": "There is no silicon channel, gate metal or fixed charge, and the layer was put at the interface by hand. The potentials have no explicit long-range electrostatics. PET-MAD's energies favour large dipoles more than r²SCAN's do, so it probably exaggerates differences between layers. The slab's free faces can set its gap. The melt's height is fixed by an assumed volume for each oxide, which the added thickness mostly repeats.", "note": "This is one small glass. Its step scatters from glass to glass by 0.6 to 1.2 V, depending on the layer, so only the mean of many is a prediction. A state's shares are as the DFT code divides it among the atoms, and another division would give other shares.", "zero_of_the_shifts": "The blank only adds HfO₂ to HfO₂, which should shift nothing, yet its vacuum step lies 0.26 ± 0.05 V from that of the stack with no layer, for an unknown cause. So the zero of these shifts is unsure by about that much, and those from the blank were mostly more negative than the measured ones.", "threshold_shift_of_all_cells_V": {"mean": 0.098, "standard_error": 0.076, "cells": 128, "mean_from_the_stack_with_no_layer": 0.363}, "r2SCAN": {"vacuum_step_hafnia_less_silica_eV": -2.849, "slab_gap_eV": 3.665, "highest_filled_state_shares": {"O": 0.95, "Si": 0.0, "Hf": 0.04, "Al": 0.01, "Sc": 0.0}, "lowest_empty_state_shares": {"O": 0.41, "Si": 0.0, "Hf": 0.59, "Al": 0.0, "Sc": 0.0}, "threshold_shift_V": 1.794, "largest_force_left_eV_per_angstrom": 0.117, "dopants": {"Al": {"effective_coordination_number": 4.2, "oxygen_bond_angstrom": 1.807, "share_of_its_oxygens_on_Si": 0.28, "share_of_its_oxygens_on_Hf": 0.56}, "Sc": {"effective_coordination_number": 4.13, "oxygen_bond_angstrom": 2.039, "share_of_its_oxygens_on_Si": 0.1, "share_of_its_oxygens_on_Hf": 0.6}}, "Si_O_Si_bridges": 45, "oxygens_on_one_Si": 6, "O_O_bonds": 0}, "structure_from_the_learned_potentials": {"cell_angstrom": [10.5, 10.5, 29.0], "elements": "O Si O O O Si Si Si Si O O Si O O Si O O Si O O O Si O O O O O Si Si Si O O O O O Si O Si O Si O O O Si Si O O O Si Si O O Si O Si O O O O O O Si O O Si O O O O O O Si Hf O O Hf O Hf O Hf O O Hf O Hf O O O O O Hf Hf Hf O O Hf O O O Hf O Hf O Hf O O O O Hf Hf Hf Hf O Hf O O O Hf O O O O O Hf O Hf O O O O Hf O O O O Hf O O O O O Hf O O O Al O O O Al O Sc O O O Al O Al O Sc Al O O Al", "tags": "00010110100001111010110111100011010001011100000110011110100001100101011122221121112222111111222122112222111122111222211221212211111221112122221111111111111111111111", "positions_angstrom": [[9.705, 2.914, 5.521], [5.353, 4.503, 6.932], [2.316, 9.972, 6.046], [5.959, 3.817, 10.859], [0.91, 6.389, 7.862], [9.687, 8.077, 13.426], [5.696, 9.723, 11.654], [0.956, 6.766, 6.263], [1.665, 7.279, 11.894], [6.154, 0.969, 8.128], [7.594, 1.298, 5.959], [10.492, 2.656, 8.672], [0.578, 3.699, 7.576], [8.344, 8.354, 10.48], [4.795, 2.774, 11.3], [1.536, 7.308, 10.254], [1.95, 10.296, 10.67], [9.18, 1.547, 6.298], [5.385, 9.789, 10.054], [6.654, 5.392, 6.553], [0.787, 4.35, 11.769], [2.589, 10.164, 12.193], [1.204, 1.643, 9.05], [1.848, 0.649, 13.241], [0.189, 7.098, 12.568], [5.415, 2.129, 12.609], [8.892, 4.052, 12.415], [7.882, 5.614, 7.558], [3.874, 9.891, 6.583], [2.011, 6.292, 9.048], [9.26, 5.875, 10.452], [6.615, 6.264, 10.284], [5.508, 2.968, 6.415], [2.664, 6.01, 12.139], [10.183, 0.298, 5.948], [0.75, 9.684, 6.511], [4.953, 0.424, 5.88], [8.087, 6.901, 9.884], [9.308, 1.839, 7.896], [2.316, 4.632, 11.346], [9.801, 0.035, 10.249], [3.388, 3.494, 11.674], [0.666, 5.363, 5.439], [6.073, 1.426, 6.562], [3.725, 6.947, 6.745], [9.153, 5.271, 6.714], [5.13, 4.514, 8.553], [2.282, 4.855, 9.721], [9.771, 4.454, 11.142], [10.303, 4.247, 6.255], [4.221, 5.457, 6.288], [9.827, 3.346, 9.956], [0.812, 0.104, 9.54], [9.514, 9.467, 12.59], [6.306, 4.785, 9.654], [3.804, 10.355, 8.147], [7.246, 10.404, 11.632], [2.442, 7.147, 5.809], [4.506, 8.368, 6.508], [0.769, 9.697, 8.145], [0.193, 8.203, 6.046], [6.59, 7.547, 13.822], [5.913, 8.362, 12.567], [7.91, 7.113, 8.209], [4.909, 0.551, 9.096], [2.309, 8.595, 12.564], [7.689, 4.542, 8.779], [4.479, 1.775, 10.051], [3.37, 6.848, 8.341], [4.242, 10.293, 12.243], [10.369, 8.379, 14.842], [8.71, 9.757, 11.211], [0.925, 6.522, 23.122], [0.917, 2.52, 21.554], [0.925, 5.046, 21.738], [4.423, 1.268, 23.134], [9.483, 8.773, 19.743], [4.293, 8.033, 19.195], [2.674, 5.372, 23.554], [1.067, 3.213, 19.361], [4.803, 8.025, 17.352], [5.603, 6.288, 19.42], [6.172, 3.932, 22.028], [6.175, 0.12, 23.561], [0.921, 1.265, 23.134], [7.921, 10.299, 21.74], [1.056, 8.912, 17.829], [2.471, 7.189, 19.337], [5.389, 5.372, 16.957], [6.147, 3.684, 19.802], [3.587, 2.214, 16.188], [4.617, 1.196, 19.719], [7.923, 6.521, 23.125], [4.42, 7.769, 21.547], [0.923, 10.3, 21.733], [9.192, 5.066, 17.169], [2.672, 2.562, 23.508], [7.918, 2.522, 21.548], [3.718, 9.978, 19.397], [0.469, 0.285, 17.763], [6.175, 7.811, 23.502], [7.922, 1.27, 23.132], [4.424, 10.296, 21.745], [2.673, 3.93, 22.032], [1.609, 1.427, 18.966], [7.491, 7.985, 17.867], [6.557, 0.961, 19.642], [3.041, 4.083, 17.192], [6.173, 9.183, 22.03], [9.672, 9.186, 22.018], [7.788, 9.974, 18.624], [1.541, 4.69, 15.964], [9.63, 3.616, 19.974], [4.424, 6.516, 23.129], [2.667, 7.814, 23.499], [9.665, 2.566, 23.51], [7.919, 7.771, 21.54], [0.477, 7.434, 19.083], [9.152, 0.985, 19.084], [9.674, 5.377, 23.552], [4.422, 5.045, 21.739], [9.827, 2.058, 14.574], [9.673, 7.817, 23.489], [4.594, 4.489, 18.573], [4.42, 2.518, 21.549], [2.672, 9.182, 22.024], [2.077, 3.011, 14.916], [0.416, 3.856, 17.608], [9.174, 6.101, 19.057], [6.339, 8.874, 19.92], [7.469, 7.049, 19.629], [9.674, 0.122, 23.55], [6.173, 5.37, 23.553], [1.477, 0.889, 16.175], [7.6, 5.881, 16.293], [7.945, 2.587, 19.399], [2.668, 0.12, 23.553], [4.488, 2.336, 18.127], [7.922, 5.049, 21.737], [0.925, 7.771, 21.536], [6.17, 2.563, 23.503], [9.671, 3.934, 22.033], [6.737, 0.197, 17.146], [6.853, 0.842, 14.697], [5.074, 3.245, 15.257], [6.244, 4.794, 15.424], [2.242, 6.34, 15.274], [8.197, 7.418, 13.569], [8.182, 3.225, 17.471], [1.061, 1.537, 14.536], [5.969, 6.118, 14.244], [1.298, 7.847, 15.976], [4.326, 0.476, 15.718], [9.245, 10.476, 16.821], [10.006, 4.697, 15.275], [6.255, 7.184, 16.714], [6.319, 8.451, 15.238], [6.136, 2.34, 14.12], [7.443, 3.5, 14.675], [8.28, 1.467, 15.988], [9.144, 3.675, 14.08], [2.825, 4.03, 19.897], [0.403, 6.452, 17.234], [5.878, 10.184, 15.694]]}, "structure_after_r2SCAN": {"cell_angstrom": [10.5, 10.5, 29.0], "elements": "O Si O O O Si Si Si Si O O Si O O Si O O Si O O O Si O O O O O Si Si Si O O O O O Si O Si O Si O O O Si Si O O O Si Si O O Si O Si O O O O O O Si O O Si O O O O O O Si Hf O O Hf O Hf O Hf O O Hf O Hf O O O O O Hf Hf Hf O O Hf O O O Hf O Hf O Hf O O O O Hf Hf Hf Hf O Hf O O O Hf O O O O O Hf O Hf O O O O Hf O O O O Hf O O O O O Hf O O O Al O O O Al O Sc O O O Al O Al O Sc Al O O Al", "tags": "00010110100001111010110111100011010001011100000110011110100001100101011122221121112222111111222122112222111122111222211221212211111221112122221111111111111111111111", "positions_angstrom": [[9.705, 2.914, 5.521], [5.353, 4.503, 6.932], [2.316, 9.972, 6.046], [5.923, 3.841, 10.858], [0.91, 6.389, 7.862], [9.714, 8.035, 13.334], [5.751, 9.71, 11.578], [0.956, 6.766, 6.263], [1.721, 7.269, 11.866], [6.154, 0.969, 8.128], [7.594, 1.298, 5.959], [10.492, 2.656, 8.672], [0.578, 3.699, 7.576], [8.369, 8.373, 10.451], [4.773, 2.773, 11.254], [1.576, 7.326, 10.242], [2.01, 10.232, 10.595], [9.18, 1.547, 6.298], [5.43, 9.782, 9.998], [6.654, 5.392, 6.553], [0.78, 4.357, 11.769], [2.654, 10.125, 12.104], [1.204, 1.643, 9.05], [1.926, 0.653, 13.103], [0.241, 7.074, 12.508], [5.422, 2.057, 12.507], [8.845, 4.121, 12.3], [7.882, 5.614, 7.558], [3.874, 9.891, 6.583], [2.011, 6.292, 9.048], [9.323, 5.92, 10.374], [6.653, 6.263, 10.296], [5.508, 2.968, 6.415], [2.704, 5.99, 12.106], [10.183, 0.298, 5.948], [0.75, 9.684, 6.511], [4.953, 0.424, 5.88], [8.108, 6.92, 9.861], [9.308, 1.839, 7.896], [2.313, 4.616, 11.329], [9.844, 0.052, 10.251], [3.364, 3.464, 11.668], [0.666, 5.363, 5.439], [6.073, 1.426, 6.562], [3.725, 6.947, 6.745], [9.153, 5.271, 6.714], [5.13, 4.514, 8.553], [2.262, 4.847, 9.713], [9.786, 4.503, 11.072], [10.303, 4.247, 6.255], [4.221, 5.457, 6.288], [9.836, 3.358, 9.941], [0.84, 0.101, 9.519], [9.535, 9.458, 12.566], [6.307, 4.796, 9.651], [3.804, 10.355, 8.147], [7.28, 10.418, 11.595], [2.442, 7.147, 5.809], [4.506, 8.368, 6.508], [0.769, 9.697, 8.145], [0.193, 8.203, 6.046], [6.662, 7.492, 13.625], [5.974, 8.305, 12.398], [7.91, 7.113, 8.209], [4.909, 0.551, 9.096], [2.343, 8.582, 12.57], [7.689, 4.542, 8.779], [4.438, 1.774, 10.021], [3.37, 6.848, 8.341], [4.296, 10.23, 12.189], [10.357, 8.292, 14.777], [8.743, 9.768, 11.179], [1.147, 6.51, 22.83], [1.139, 2.507, 21.262], [1.147, 5.033, 21.446], [4.645, 1.256, 22.842], [9.708, 8.756, 19.463], [4.494, 8.001, 18.927], [2.897, 5.359, 23.262], [1.283, 3.224, 19.048], [4.977, 7.986, 17.09], [5.808, 6.277, 19.172], [6.395, 3.919, 21.736], [6.397, 0.107, 23.269], [1.144, 1.252, 22.842], [8.143, 10.286, 21.448], [1.259, 8.898, 17.566], [2.687, 7.142, 19.064], [5.535, 5.339, 16.746], [6.38, 3.679, 19.534], [3.7, 2.192, 15.979], [4.818, 1.161, 19.449], [8.146, 6.508, 22.833], [4.642, 7.756, 21.255], [1.145, 10.288, 21.441], [9.374, 5.052, 16.916], [2.894, 2.549, 23.217], [8.14, 2.509, 21.257], [3.903, 9.949, 19.142], [0.616, 0.26, 17.552], [6.398, 7.799, 23.21], [8.145, 1.257, 22.841], [4.646, 10.284, 21.454], [2.895, 3.917, 21.741], [1.802, 1.428, 18.686], [7.677, 7.963, 17.593], [6.752, 0.948, 19.382], [3.172, 4.077, 16.995], [6.395, 9.17, 21.738], [9.894, 9.173, 21.727], [7.973, 9.957, 18.339], [1.717, 4.727, 15.722], [9.849, 3.602, 19.688], [4.646, 6.503, 22.837], [2.889, 7.802, 23.208], [9.888, 2.553, 23.218], [8.141, 7.758, 21.248], [0.694, 7.407, 18.798], [9.355, 0.956, 18.853], [9.896, 5.364, 23.26], [4.644, 5.032, 21.447], [9.945, 2.087, 14.375], [9.896, 7.804, 23.198], [4.77, 4.464, 18.347], [4.642, 2.505, 21.257], [2.894, 9.17, 21.733], [2.212, 3.021, 14.707], [0.565, 3.812, 17.317], [9.373, 6.091, 18.784], [6.542, 8.854, 19.642], [7.67, 7.031, 19.346], [9.896, 0.109, 23.258], [6.396, 5.357, 23.261], [1.589, 0.892, 15.962], [7.745, 5.829, 16.076], [8.16, 2.565, 19.128], [2.891, 0.107, 23.261], [4.672, 2.328, 17.882], [8.145, 5.036, 21.445], [1.148, 7.758, 21.244], [6.392, 2.55, 23.212], [9.893, 3.921, 21.741], [6.863, 0.161, 16.912], [6.974, 0.812, 14.48], [5.19, 3.224, 15.074], [6.365, 4.75, 15.23], [2.414, 6.37, 15.013], [8.256, 7.318, 13.371], [8.381, 3.183, 17.212], [1.168, 1.578, 14.352], [6.036, 6.08, 14.086], [1.469, 7.875, 15.698], [4.457, 0.461, 15.516], [9.387, 10.479, 16.605], [10.168, 4.729, 15.032], [6.428, 7.153, 16.455], [6.466, 8.433, 15.018], [6.244, 2.311, 13.949], [7.562, 3.45, 14.53], [8.416, 1.458, 15.733], [9.249, 3.696, 13.906], [3.035, 4.02, 19.64], [0.634, 6.409, 16.977], [6.001, 10.153, 15.462]]}, "run_times": ["melt and quench of 2 cells with the learned potential PET-MAD, 64 runs (164 atoms): 2,439 to 7,395 s each on 4 vCPUs (AMD EPYC, Intel Xeon).", "r²SCAN relaxation, 128 runs (164 atoms): 96 to 941 s each on 16 vCPUs (AMD EPYC, Intel Xeon).", "HSE06 single point, 4 runs (164 atoms): 360 to 808 s each on 16 vCPUs (AMD EPYC, Intel Xeon)."]}